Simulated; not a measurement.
{"formula": "Zr2Nb4C3P3", "space_group": "C2/c", "property": "plasma frequency and Fermi velocity", "method": {"name": "r²SCAN", "program": "The DFT code and BoltzTraP2 26.3.1", "known_error": "In our tests on 28 metals, its plasma frequencies missed the measured ones by 13% in the median and were mostly too high, most of all in the magnets Fe and FeSn, at 1.7 and 2.6 times the measured."}, "notes": ["BoltzTraP2 interpolated the bands from 3944 irreducible k-points. The sums over the Fermi surface are at 300 K, without spin–orbit coupling. The plasma frequency is Drude's, unscreened. All electrons are taken to have one mean free path λ, which isn't calculated. Correlations that make electrons heavier are left out."], "structure": {"cell": {"a": 10.036, "b": 5.799, "c": 12.241, "beta": 105.84}, "sites": [["Zr", "8f", 0.0474, 0.0824, 0.8943], ["Nb", "8f", 0.1163, 0.4156, 0.0986], ["Nb", "8f", 0.2178, 0.4173, 0.4014], ["C", "4c", 0.25, 0.25, 0], ["C", "8f", 0.0843, 0.2532, 0.5], ["P", "4e", 0, 0.5713, 0.25], ["P", "8f", 0.1729, 0.0898, 0.2502]], "relaxed_in": "r²SCAN", "starting_structure": "a calculated one from the Open Quantum Materials Database"}, "values": {"plasma_frequency_eV": 3.4, "rms_fermi_velocity_1e5_m_per_s": 5.01, "resistivity_times_mean_free_path_1e-16_ohm_m2": 22.1, "lowest_plasma_frequency_eV": 3.16, "highest_plasma_frequency_eV": 3.51, "resistivity_times_mean_free_path_along_best_axis_1e-16_ohm_m2": 20.4, "resistivity_times_mean_free_path_along_worst_axis_1e-16_ohm_m2": 26.1}, "ground_state": {"method": "r²SCAN", "program": "dft", "energy_above_hull_meV_per_atom": 16, "magnetic_order": "none"}, "notes_on_the_results": {"notes": ["The plasma frequency is 3.51 eV along a, 3.51 along b and 3.16 normal to the ab plane, with a root mean square of 3.40. On their own k-mesh, these sums have 0.25 states per eV and atom at the Fermi level.", "The resistivity times λ is 20.4 × 10⁻¹⁶ Ω m² along a, 20.7 along b and 26.1 normal to the ab plane, with a harmonic mean of 22.1."]}, "run_times": {"this_property": ["r²SCAN single point with band energies, 14 runs (24 atoms, 144 k-points): from 15 s (bands at 72 k-points) to 84 s (bands at 789 k-points) on 16 vCPUs, summing to 12 min.", "BoltzTraP2, band interpolation and Boltzmann transport, 4 runs (24 atoms, 10 bands): from 3 s (448 irreducible k-points) to 9 s (1,392 irreducible k-points) on 4 vCPUs (AMD EPYC), summing to 20 s.", "BoltzTraP2, band interpolation and Boltzmann transport (24 atoms, 10 bands, 3,944 irreducible k-points): 44 s on 32 vCPUs (AMD EPYC).", "Together these used 3.7 vCPU-hours."]}}